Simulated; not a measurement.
{"formula": "Cs3Ba2USe6", "space_group": "C2/m", "property": "lattice thermal conductivity", "of": {"temperature_K": 600}, "method": {"name": "the phonons' Boltzmann equation with three-phonon, four-phonon and isotope scattering but none by spins, and wave-like tunnelling between branches, on forces from r²SCAN+rVV10", "program": "The DFT code, phono3py 4.13 and FourPhonon 1.3, with our own scripts for the force constants", "known_error": "In our tests near 300 K, some in PBEsol, crystals that were too anharmonic for this method or had imaginary modes came out at 0.3 to 4 times the measured value."}, "notes": ["The crystal is taken as perfectly ordered, and any mixing of its elements on one kind of site, as in a solid solution, would usually lower the conductivity, and greatly if their masses differ widely.", "An element's sites are numbered in the order in which the structure lists them.", "Wavevectors q are in the reciprocal axes of the conventional cell. After ≡ comes the shortest equivalent one.", "The vibrations are calculated without spin–orbit coupling, which can shift them with such heavy atoms.", "The remaining notes are on the crystal's structure and ground state.", "A partly filled 5f shell has several states in r²SCAN, and a calculation can end in one that is up to 0.1 eV per atom above the lowest, with another gap and another ranking of the magnetic orders.", "The ground state's moments on uranium are the spins alone, without the orbital moments that spin–orbit coupling brings. The real moments on uranium, and their order, may be quite different, or they may vanish.", "r²SCAN puts the filled 5f levels of uranium too high and the empty ones too low, so the real gap may be much wider than r²SCAN's.", "With spin–orbit coupling a gap in r²SCAN+rVV10 is usually too narrow, so it needn't be nearer the real one than the gap without.", "r²SCAN+rVV10 can choose the wrong magnetic order, or give one to a crystal that really has none."], "caution": "Some of these results are doubtful; see the notes after them.", "values": {"conductivity_W_per_m_K": null}, "structure": {"cell": {"a": 7.953, "b": 13.705, "c": 8.619, "beta": 107.78}, "sites": [["Cs", "2a", 0, 0, 0], ["Cs", "4g", 0, 0.3231, 0], ["Ba", "4h", 0, 0.1655, 0.5], ["U", "2d", 0, 0.5, 0.5], ["Se", "4i", 0.2798, 0, 0.6985], ["Se", "8j", 0.2088, 0.3554, 0.6934]], "relaxed_in": "r²SCAN+rVV10", "starting_structure": "a calculated one from the Alexandria database"}, "ground_state": {"method": "r²SCAN+rVV10", "program": "dft", "energy_above_hull_meV_per_atom": 0, "magnetic_order": "antiferromagnetic"}, "notes_on_the_results": {"notes": ["The conductivity isn't settled, since in displacements as large as thermal motion's at 600 K the cubic forces are 30.6% of the harmonic ones, and we trust force constants of the lattice at rest only up to 30%. Its phonons' widths are on average 6.3% of their frequencies. The fitted force constants give no imaginary phonon.", "The solution itself came to 0.51 W/(m K), as a mean over directions. That and the figures below may be far off, and count as no values. In our tests, crystals that were too anharmonic mostly came out at 0.4 to 0.9 times their measured conductivities, but CuI at 4 times. The force constants were fitted to the forces in 58 randomly displaced supercells, with Born charges found by perturbation theory with PBEsol+U, on the crystal as relaxed in that, with a U of 4 eV on uranium.", "By direction, the solution came to 0.59 W/(m K) along a, 0.52 along b and 0.44 along c, and its principal values are 0.43, 0.52 and 0.59. The lowest lies 1° from the normal to a and b.", "The forces are those of the antiferromagnetic state that was calculated, at 0 K. Its spins then have less symmetry than the crystal, so the fit averages the force constants over their domains, and misses the harmonic forces by 0.4%. Heat that the spins carry is left out, and so is their scattering of phonons. That scattering would lower the lattice's part, above all where the spins are disordered. In our test at 300 K, MnF₂, MnO and MnTe, and NiO and Fe₂O₃ with a U, came out at 0.7 to 1.4 times their measured conductivities, but Cr₂O₃ at 3.4 times.", "The heat capacity is 1.11 MJ/(m³ K). In displacements as large as classical thermal motion's, the cubic forces are 31% of the harmonic ones. The strongest bonds set that figure, which says little of a loosely held atom. Over all the modes, most of which carry little heat, the phonons' widths are on average 6.3% of their frequencies, and would be 3.0% without four-phonon scattering. Four-phonon collisions make 22% of the scattering of those that carry the heat.", "Half of the heat is carried by phonons below 27 cm⁻¹, and nine tenths below 83, in a spectrum that reaches 192 and whose widest gap runs from 148 to 161. Half is carried by free paths of over 7.3 nm, in modes that hold 1.2% of the heat capacity. Half is carried by phonons that are faster than 1.4 km/s, and half by those that live longer than 4.7 ps. These medians follow whichever modes still carry the heat, so more scattering can raise them.", "By frequency, in steps of 20 cm⁻¹ from zero, the shares of the heat are 36, 28, 16, 9, 4, 1 and 2%, with 4% above 140. By branch, counted from the lowest at each wavevector, the first 6 carry 24, 20, 18, 5, 3 and 3%, and the other 30 together 27%.", "These are the 8 modes with the largest shares of the heat on this mesh of 810 wavevectors, each with its number of equivalent wavevectors, its frequency, speed and lifetime, and their joint share: branch 3 at q = (1/9, 0, 0), ×2, 15 cm⁻¹, 3.0 km/s, 34 ps, 3.4%; branch 3 at q = (0, 1/5, 0), ×2, 15 cm⁻¹, 3.1 km/s, 21 ps, 2.4%; branch 2 at q = (1/9, 0, −1/9), ×2, 9 cm⁻¹, 1.6 km/s, 76 ps, 2.1%; branch 3 at q = (0, 0, 1/9), ×2, 13 cm⁻¹, 2.9 km/s, 24 ps, 2.1%; branch 1 at q = (1/9, 0, −1/9), ×2, 8 cm⁻¹, 1.5 km/s, 74 ps, 1.7%; branch 2 at q = (0, 1/5, 1/9), ×4, 12 cm⁻¹, 1.9 km/s, 24 ps, 1.6%; branch 1 at q = (0, 1/5, 1/9), ×4, 11 cm⁻¹, 1.9 km/s, 21 ps, 1.5%; branch 1 at q = (0, 1/5, 0), ×2, 7 cm⁻¹, 1.4 km/s, 69 ps, 1.5%. The modes nearest Γ also stand for the longer waves that the mesh misses, so their shares, and those of the lowest frequencies, depend on the mesh. The four-phonon rates are sampled at random, so the lifetime and share of a mode that is scattered mostly that way can be far off.", "It would be 34% higher without four-phonon scattering, the same with one isotope of each element, and the same by relaxation times, which treat every collision as resisting the flow. Tunnelling between modes gives 25% of it, or 0.13 W/(m K), which is left out of the shares of the heat above. Our own correction for the longest sound waves, which phono3py's mesh samples poorly, gives 9% of the conductivity. In grains of 100 nm, whose walls scatter every phonon, it is 0.45 W/(m K), or 88% as much. That includes 0.13 W/(m K) of tunnelling, which was calculated again with the walls' scattering added to the modes' widths. Of the heat in those grains, tunnelling aside, half is carried below 34 cm⁻¹ and nine tenths below 90, and the lowest three branches carry 55%. With tunnelling, the conductivity within such a grain is 0.50 W/(m K) along a, 0.46 along b and 0.38 along c. Tunnelling isn't calculated again for the mean values without four-phonon scattering and with one isotope of each element, but is held at 0.13 W/(m K).", "By the fitted force constants, the lowest optical mode at Γ is 33 cm⁻¹, with 89% of its kinetic energy on Cs (86% on Cs1); and the lowest mode of the waves that double the cell, at the zone-boundary point q = (1, 0, 0) ≡ (0, 1, 0), is 25 cm⁻¹, with 68% of its kinetic energy on Cs (59% on Cs1) and 15% on Se. Under 40 cm⁻¹ the fit can be off by tens of cm⁻¹, and can hide a weak instability. A mode can be low because its atoms are heavy, so these shares needn't show which atom is held most loosely.", "At 600 K its phonons are strongly damped. Heat then also shifts their frequencies, which is left out, and can change the value by a third or more.", "A separate calculation of its harmonic spectrum, by frozen waves, found no imaginary mode at its own wavevectors.", "The remaining notes are on the crystal's structure and ground state.", "The spins lie 7.9 Å or more apart and hardly couple, so they would be paramagnetic at all but the lowest temperatures.", "The ground state's band edges weren't searched for again with spin–orbit coupling, so its gap with that may be too wide."]}, "run_times": {"this_property": ["Drawing of randomly displaced supercells: 1 s on 4 vCPUs (AMD EPYC).", "r²SCAN+rVV10 single point, 62 runs (spin-polarised): from 46 s (72 atoms, 2 k-points) to 10 min (120 atoms, 2×2×2 k-mesh) on 16 vCPUs (Intel Xeon), summing to 2.4 h.", "PBEsol+U single point, 3 runs (24 atoms, spin-polarised): from 37 s (18 k-points) to 2.9 min (64 k-points) on 16 vCPUs (Intel Xeon), summing to 4.3 min.", "PBEsol+U single point, 2 runs (24 atoms, 8 k-points, spin-polarised, light settings): 51 to 75 s each on 4 vCPUs (Intel Xeon).", "PBEsol+U search for the lowest filling of the orbitals, 2 runs (24 atoms, 4 k-points, spin-polarised, light settings): 29 to 36 s each on 4 vCPUs (Intel Xeon).", "PBEsol+U relaxation, 3 runs (24 atoms, spin-polarised): from 2.0 min (24 k-points, 2 steps) to 4.4 min (18 k-points, 7 steps) on 16 vCPUs (Intel Xeon), summing to 9.6 min.", "PBEsol+U single point with band energies, 3 runs (24 atoms, 48 k-points, spin-polarised): from 2.1 min (bands at 30 k-points) to 4.0 min (bands at 69 k-points) on 16 vCPUs (Intel Xeon), summing to 10 min.", "PBEsol+U DFPT permittivity and Born charges with their ground state (24 atoms, 32 k-points, 192-point k-mesh for the field's response in a reduced basis, spin-polarised): 26 min on 32 vCPUs (Intel Xeon).", "phono3py and FourPhonon, phonon Boltzmann transport with three-phonon scattering and randomly sampled four-phonon processes, after a fit of force constants to given forces (12 atoms, 810 three-phonon q-points): 5.5 min on 16 vCPUs (AMD EPYC).", "Together these used 60 vCPU-hours."]}}